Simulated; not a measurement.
{"formula": "MgNi", "space_group": "Pm-3m", "property": "Bader charges", "method": {"name": "r²SCAN, with Bader's analysis of the density", "program": "our DFT code", "known_error": "In our tests on over 100 crystals, our DFT code's and VASP's mean charges of an element differed by 0.01 e in the median, and by about 0.3 e at most, in perchlorates, where our DFT code's match a calculation with all the electrons."}, "notes": ["A Bader charge is not an oxidation state: in a salt it's usually smaller, and in an alloy it also counts how the atoms share the space.", "Our own script averages the atoms' charges, and gives any maximum of the density on a bond between two like atoms of a non-metal or metalloid to those atoms.", "Electrons between the atoms, as in an electride, count as an atom's unless the density has a maximum there."], "caution": "The crystal's structure or ground state is in some doubt; see the notes after the results.", "values": {"mean_charges_e": {"Mg": 1.56, "Ni": -1.56}, "mean_basin_volumes_Å3": {"Mg": 5.3, "Ni": 22.1}}, "structure": {"cell": {"a": 3.016}, "sites": [["Mg", "1a", 0, 0, 0], ["Ni", "1b", 0.5, 0.5, 0.5]], "relaxed_in": "r²SCAN", "starting_structure": "a calculated one from the Open Quantum Materials Database"}, "ground_state": {"method": "r²SCAN", "program": "our DFT code", "energy_above_hull_meV_per_atom": 57, "magnetic_order": "ferromagnetic"}, "notes_on_the_results": {"notes": ["The remaining notes are on the crystal's structure and ground state.", "The crystal's relaxation began in space group Pmma with 4 atoms in the primitive cell, and ended within 0.03 Å of the higher symmetry of space group Pm-3m.", "Another structure of this formula, one built by analogy with a form of MgCo, in space group Fd-3m, lies 50 meV per atom below the crystal.", "DFT often gives a metal weak moments that the real one lacks, so this one's may not be real."]}, "run_times": {"this_property": ["Our DFT code, r²SCAN single point with Bader charges (4 atoms, 3,630 k-points, spin-polarised): 55 s on 4 vCPUs (AMD EPYC)."]}}